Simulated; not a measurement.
{"formula": "C5H5AgClN3O3", "space_group": "P2_12_12", "property": "refractive index and optical absorption", "method": {"name": "r²SCAN+rVV10 by independent particles, moved to HSE06's gap, without excitons, local fields, phonons or spin–orbit coupling", "program": "dft", "known_error": "In our tests on 54 crystals with direct gaps over 1.2 eV, it missed the refractive index measured below the gap by 3% on average, while Abbe numbers were about a quarter too high, and absorption near the edge was often only half the measured."}, "notes": ["Local fields would lower the index and the absorption most for light polarised perpendicular to its layers. In our tests on four layered semiconductors, that index less the one within the layers was 0.2 to 0.6 too high, so a large birefringence may be half the real one, and a small one many times too small or of the wrong sign.", "The onsets share the error of HSE06's gap. In our tests on 80 compounds of Cu or Ag, HSE06 missed the measured gap by 0.35 eV on average, and was usually too narrow.", "Coordinates of k are in the reciprocal axes of the conventional cell.", "The remaining notes are on the crystal's structure and ground state.", "r²SCAN+rVV10 puts Cu's and Ag's filled d levels too high, so such a compound's gap is typically 0.6 to 1.1 eV too narrow, and can close."], "structure": {"cell": {"a": 7.677, "b": 13.062, "c": 8.171}, "sites": [["Ag", "4c", 0.1007, 0.2337, 0.2965], ["C", "4c", 0.085, 0.6528, 0.009], ["C", "4c", 0.1618, 0.5817, 0.2548], ["C", "4c", 0.1869, 0.5847, 0.9178], ["C", "4c", 0.2238, 0.0101, 0.9927], ["C", "4c", 0.2357, 0.0094, 0.8235], ["O", "4c", 0.1268, 0.3969, 0.5315], ["O", "4c", 0.1245, 0.9058, 0.3423], ["O", "4c", 0.1791, 0.7773, 0.5021], ["N", "4c", 0.0718, 0.6521, 0.1702], ["N", "4c", 0.2061, 0.5954, 0.7494], ["N", "4c", 0.2272, 0.86, 0.4376], ["H", "4c", 0.0949, 0.6162, 0.6902], ["H", "4c", 0.1461, 0.5834, 0.3861], ["H", "4c", 0.1465, 0.9537, 0.0575], ["H", "4c", 0.1678, 0.9517, 0.7526], ["H", "4c", 0.2599, 0.5314, 0.698], ["Cl", "4c", 0.0298, 0.2536, 0.9042]], "relaxed_in": "r²SCAN+rVV10", "starting_structure": "a measured one from the Crystallography Open Database"}, "values": {"refractive_index_at_long_wavelengths": 1.79, "electronic_permittivity": 3.2, "refractive_index_at_589_nm": 1.84, "refractive_index_at_589_nm_by_polarisation": {"along a": 1.77, "along b": 1.82, "along c": 1.92}, "birefringence_at_long_wavelengths": 0.136, "birefringence_at_589_nm": 0.159, "abbe_number": 21, "onset_of_direct_absorption_at_1_per_μm_eV": 3.75, "onset_above_band_gap_eV": 0.03, "onset_of_direct_absorption_at_10_per_μm_eV": 4.14, "direct_absorption_at_589_nm_per_μm": 0, "efficiency_of_an_ideal_solar_cell_0.5_μm_thick_by_direct_absorption_percent": 0.3}, "ground_state": {"method": "r²SCAN+rVV10", "program": "dft", "energy_above_hull_meV_per_atom": 459, "magnetic_order": "none"}, "notes_on_the_results": {"notes": ["Every transition is moved up by 1.01 eV, which makes the least direct gap 3.75 eV, as in HSE06. The band gap in HSE06 is 3.72 eV, and without phonons nothing is absorbed between the two.", "The transition across r²SCAN+rVV10's least direct gap, at a point near k = (0.42, 0, 0.5), is weak: its Kane energy 2|p|²/m is 0.02 eV, as a mean over polarisations (0.02 along a, 0.00 along b and 0.03 along c). Several states lie at each end, and the Kane energy is summed over those at one end. The first transition at that point whose mean Kane energy is 1 eV or more lies 1.25 eV higher.", "The polarisations' onsets lie close together: their spread, from where one reaches 1 per μm to where all do, is 0.04 eV.", "Up to 11 eV, the mean ε₂, smoothed by 0.1 eV, has 5 peaks, of which the lowest in energy and the most prominent are 1.2 at 4.3 eV, 3.0 at 5.1 eV, 2.4 at 5.7 eV and 4.2 at 6.8 eV.", "The remaining notes are on the crystal's structure and ground state.", "Its volume ends 5% smaller than in the measured structure from which it began. The calculation leaves out thermal and zero-point expansion."]}, "run_times": {"this_property": ["HSE06 single point with band energies (72 atoms, 8 k-points, bands at 5 k-points): 59 s on 32 vCPUs (AMD EPYC).", "r²SCAN+rVV10 single point with independent-particle optics (72 atoms, 24 k-points, 12-point k-mesh for the optics, 356 bands, k·p interpolation between the k-points): 73 s on 16 vCPUs (AMD EPYC).", "r²SCAN+rVV10 single point with independent-particle optics (72 atoms, 24 k-points, 1 k-point for the optics, 105 empty bands): 62 s on 16 vCPUs (AMD EPYC).", "Together these used 67 vCPU-minutes."]}}